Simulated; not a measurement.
{"formula": "RhGa", "space_group": "P2_13", "property": "orbital make-up of the electronic states", "method": {"name": "r²SCAN, with Löwdin's projections of the states", "program": "our DFT code", "known_error": "In our tests on 61 crystals, our DFT code and VASP agreed within 0.05 eV on a centre and 1 point on a share nine times in ten, but another choice of orbitals often changes a share by 10 to 60% of itself, and typically moves a centre by 0.1 eV, or by 0.3 for an early metal's d and 0.7 for a metal's p."}, "notes": ["Our DFT code projects the states on free atoms' orbitals, made orthogonal by Löwdin's method, and our own script averages over energy, so counts and shares are approximate.", "A shell's centre is the mean energy of the middle 80% of its filled states, over all its element's atoms, and its marks are the means around their 10% and 90% points. Its count includes its share of the bonds, so a formally empty shell has one too.", "Energies are from the Fermi level, and states are counted down to −12 eV, or −17 for Ga 4s and Ga 4p. A shell may have gaps between its marks, so its centre is a mean and needn't be a level. Weight in a distant band can pull a mark far out, and the centre too.", "Densities of states are of both spins, and are converged to about 5%, except beside narrow peaks and in dips. Those at the Fermi level are averaged over about 0.1 eV, so beside a steep edge they take in its tail.", "The rest of the states lies in shells that aren't named, such as most elements' outer s, or in no orbital, as between the atoms. Most metals' empty p shells aren't projected on, so their neighbours' counts and shares take in part of that weight."], "values": {"filled_shells": {"Rh 4d": {"electrons_per_atom": 8.4, "centre_eV": -2.61, "lower_mark_eV": -5.0, "upper_mark_eV": -0.9}, "Ga 4s": {"electrons_per_atom": 1.0, "centre_eV": -7.19, "lower_mark_eV": -9.6, "upper_mark_eV": -2.8}, "Ga 4p": {"electrons_per_atom": 2.0, "centre_eV": -4.11, "lower_mark_eV": -8.2, "upper_mark_eV": -1.2}}, "states_at_the_fermi_level_per_eV_per_atom": 0.21, "mean_states_per_eV_per_atom_in_ranges_from_the_fermi_level": {"−1.5 to 0 eV": 0.81, "−0.3 to 0 eV": 0.34, "0 to 0.3 eV": 0.41, "0 to 1.5 eV": 0.36}, "shares_at_the_fermi_level_percent": {"Rh 4d": 66, "Ga 4p": 26, "Ga 4s": 3, "the rest": 5}, "states_at_the_fermi_level_per_eV_per_atom_of_its_element": {"Rh 4d": 0.28, "Ga 4s": 0.011, "Ga 4p": 0.11}}, "structure": {"cell": {"a": 4.823}, "sites": [["Rh", "4a", 0.3569, 0.3569, 0.3569], ["Ga", "4a", 0.6575, 0.6575, 0.6575]], "relaxed_in": "r²SCAN", "starting_structure": "a calculated one from the Alexandria database"}, "ground_state": {"method": "r²SCAN", "program": "our DFT code", "energy_above_hull_meV_per_atom": 67, "magnetic_order": "none"}, "notes_on_the_results": {"notes": ["Within 1.5 eV of the Fermi level the density of states, per eV and atom and averaged over about 0.1 eV, is highest (1.52) at −1.35 eV. Within 1.5 eV of the Fermi level it is lowest (0.088) at +1.40 eV.", "The remaining notes are on the crystal's structure and ground state.", "The crystal lies 67 meV per atom above another structure of this formula, a measured one (COD 1540930) in space group Pm-3m."]}, "run_times": {"this_property": ["Our DFT code, r²SCAN single point with density of states (8 atoms, 8×8×8 k-mesh, 14×14×14 k-mesh for the density of states): 88 s on 4 vCPUs (Intel Xeon)."]}}